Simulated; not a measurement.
{"formula": "La2(SO4)3", "space_group": "R-3c", "property": "relaxed structure and formation energy", "method": {"name": "r²SCAN", "program": "dft", "known_error": "On oxides and halides in our tests, it missed measured formation enthalpies by 0.07 eV per atom and volumes by 1% on average. Its competing phases and elements may have used any of our builds. Put on one zero, their energies agreed within 0.13 meV per atom in nine of ten, but about one magnetic run in fifty ended in another state."}, "notes": ["A learned potential took the relaxation's first steps, and DFT finished it. No distortion of lower symmetry was looked for, except any that an order of spins or orbitals brings, so the crystal may be unstable against one.", "The hull is built from a list of measured and predicted phases of these elements, in the same method. Most of those were relaxed by a learned potential and then loosely by DFT, which in a few left the potential's cell as it was.", "A label such as O1 counts that element's sites, in the structure's order.", "The formation energy is relative to double hcp La, orthorhombic S₈ and O₂ molecules.", "The relaxed crystal is itself among the listed phases, one from the Materials Project.", "The gap in r²SCAN is typically 20 to 30% too narrow, by our tests."], "structure": {"cell": {"a": 9.681, "c": 24.652}, "sites": [["La", "12c", 0, 0, 0.1412], ["S", "18e", 0.2809, 0, 0.25], ["O", "36f", 0.0351, 0.2266, 0.9091], ["O", "36f", 0.0233, 0.2053, 0.2016]], "relaxed_in": "r²SCAN", "before_relaxation": {"source": "a calculated one from the Materials Project", "space_group": "R-3c", "cell": {"a": 9.684, "c": 24.606}, "sites": [["La", "12c", 0, 0, 0.1449], ["S", "18e", 0.2921, 0, 0.25], ["O", "36f", 0.0236, 0.2145, 0.909], ["O", "36f", 0.0239, 0.2156, 0.2013]]}}, "values": {"formation_energy_eV_per_atom": -2.298, "energy_above_hull_meV_per_atom": 42, "cohesive_energy_eV_per_atom": 5.29, "band_gap_eV": 5.49, "gap_is_direct": true, "least_direct_gap_eV": 5.49, "density_g_per_cm3": 2.82, "volume_Å3_per_atom": 19.62, "magnetic_order": "none", "dimensions_of_bonding": 3, "is_polar": false, "nearest_neighbours_Å": {"S–O": 1.47, "La–O": 2.39}, "neighbours": {"La": "6 O (3 at 2.39 and 3 at 2.40 Å) [LaO₆ octahedron, angles 86 to 96°]", "S": "4 O (2 at 1.47 and 2 at 1.48 Å)", "O1": "1 S at 1.48 Å and 1 La at 2.39 Å", "O2": "1 S at 1.47 Å and 1 La at 2.40 Å"}, "lowest_mixture_of_other_formulas": [{"formula": "La2S6O21", "space_group": "P-1", "share_of_atoms": 0.682, "formation_energy_eV_per_atom": -1.892, "structure_is_by_analogy": true}, {"formula": "La2O2(SO4)", "space_group": "C2/c", "share_of_atoms": 0.318, "formation_energy_eV_per_atom": -2.959, "structure_is_from": "the Materials Project"}], "energy_above_that_mixture_meV_per_atom": -68}, "measured": ["Measured on La2(SO4)3 (C2/c): density 3.6 g/cm³ (given as specific gravity).", "Measured on La2(SO4)3 (orthorhombic): density 3.6 g/cm³.", "Measured on La2(SO4)3 (C2/c): formation enthalpy -942 kcal/mol, or -2.403 eV/atom (298 K, recommended value).", "Measured on La2(SO4)3 (C2/c): formation enthalpy -3941.3 kJ/mol, or -2.4029 eV/atom (298 K)."], "notes_on_the_results": {"notes": ["Through its 6 O, La shares corners with 6 S. Through its 4 O, S shares corners with 4 La.", "The crystal lies 42 meV per atom above another structure of this formula, one built by analogy with a form of Pr₂S₃O₁₂, in space group C2/c. That structure has a formation energy of −2.341 eV per atom and 14.8 Å³ per atom, and is listed with 34 atoms in its primitive cell. On its own mesh of k-points, that structure's gap is 5.1 eV in r²SCAN.", "No moments survive from a start with parallel spins.", "The band gap is direct, at the zone-boundary point k = (0, 0.5, 1). The conduction bands are as low at Γ, to within 0.01 eV. Here k is in the reciprocal axes of the conventional cell."]}, "run_times": {"relaxation_and_ground_state": ["The learned potential PET-MAD, first guess at the structure, which DFT may not use (34 atoms): 14 s on 4 vCPUs (AMD EPYC).", "r²SCAN single point (34 atoms, 16 k-points, spin-polarised): 10 s on 16 vCPUs (Intel Xeon).", "r²SCAN single point (34 atoms, 4×4×4 k-mesh): 53 s on 4 vCPUs (Intel Xeon Platinum 8175M).", "r²SCAN relaxation (34 atoms, 16 k-points, 7 steps): 26 s on 4 vCPUs (Intel Xeon 6975P-C).", "r²SCAN single point with band energies, 2 runs (34 atoms, 16 k-points): 11 s (bands at 19 k-points) and 13 s (bands at 26 k-points) on 16 vCPUs.", "Together these used 15 vCPU-minutes."]}}